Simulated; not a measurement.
{"material": "amorphous Dy₀.₆In₀.₄O₁.₅ on 4H-SiC", "family": "amorphous insulators on GaN and silicon carbide", "design": {"channel": "4H-SiC", "host": "Dy", "guest": "In", "share": 0.4, "nitrogen": 0}, "what": "one periodic stack of partly crystallised Dy₀.₆In₀.₄O₁.₅ and 4H-SiC(0001), with two interfaces", "formula": "Dy24In16C120H24O72Si120", "method": "Quenched from the melt with the learned potential PET-MAD, and partly relaxed in r²SCAN (our DFT code) with the channel's inner planes held. The barriers use this stack's line-up, HSE06 edges for the channel, and dielectric-dependent PBE0 edges for the vibrating glass. The channel is two mirrored halves, whose backs are capped with hydrogen and face each other across a gap.", "check_against_measurements": {"summary": "Barriers for holes were compared with 18 photoemission values from three groups, mostly of simple oxides on GaN. A change of insulator within one group's values was 0.63 eV off, against 1.03 eV for predicting no change, but among the metal oxides alone it was hardly better than predicting no change. Barriers for electrons failed the same check (1.6 eV off, no better than no change), and oxynitrides, the interface's own dipole and the other properties are unchecked.", "properties": {"barrier for holes": {"bar": "missed, with an error in a change of 0.63 eV, where 0.5 was allowed and predicting no change gives 1.03", "least_change_taken_as_resolved": "0.65 eV"}}, "failed": {"barrier for electrons": "an error in a change of 1.63 eV, against a bar of 0.50 and 1.60 for predicting no change"}}, "known_limit": "Against 12 measured cases on GaN and SiC, ten of this method's conduction edges were within about 0.8 eV, as often high as low. MgO's was about 3 eV too low, and that of an oxide of Al and Ti 1.5 eV too high. So a change in the barrier for electrons between insulators was no better than predicting none. Where our DFT code holds a lanthanide's 4f shell in the core, it uses pslibrary's PAW files with an added f projector. That projector was set by agreement with VASP, so a repeat in VASP isn't wholly independent.", "caveats": ["The learned potential treated Dy as Y. DFT has Dy with its 4f shell in the core, so the edges leave out any 4f levels.", "By our own rule, a cell is partly crystallised if its cations' strongest Bragg peak is over half a perfect crystal's. Glassy ones have 0.15 to 0.4 of it, and some lie between.", "The hybrid's gaps of these glasses can miss those of real films by about 2 eV either way. Silica's is 9.9 eV against a measured 8.9 (Afanas'ev and Stesmans, 2000), and MgO's barriers on GaN are 2.3 eV for holes and 0.1 for electrons, against a measured 1.2 and 2.8 (Supardan and colleagues, 2019)."], "quench_ps": 13.8, "partly_crystallised": true, "strongest_bragg_peak_of_the_cations": 0.761, "barriers_ev": {"electrons": -1.286, "holes": 2.216}, "r2scan_gap_at_one_k_point_ev": 1.902, "largest_force_left_ev_angstrom": 0.068, "structure_from_learned_potential": {"lattice_angstrom": [[9.228, 5.328, 0.0], [-9.228, 5.328, 0.0], [0.0, 0.0, 44.753]], "sites_fractional": [["Si", 0.0015, 0.5067, 0.6128], ["Si", 0.1596, 0.8358, 0.6124], ["Si", 0.0018, 0.0039, 0.6107], ["Si", 0.1635, 0.3388, 0.6127], ["Si", 0.335, 0.6695, 0.6138], ["Si", 0.3319, 0.1689, 0.6131], ["Si", 0.5001, 0.4977, 0.6136], ["Si", 0.6683, 0.8338, 0.6126], ["Si", 0.4976, 0.9998, 0.6143], ["Si", 0.669, 0.3356, 0.6139], ["Si", 0.8301, 0.6636, 0.612], ["Si", 0.8333, 0.1673, 0.6116], ["C", 0.1691, 0.6715, 0.599], ["C", 0.3316, 0.0011, 0.5994], ["C", 0.1682, 0.1725, 0.5982], ["C", 0.3341, 0.5023, 0.5994], ["C", 0.5012, 0.8357, 0.5994], ["C", 0.5012, 0.3329, 0.5991], ["C", 0.6647, 0.6659, 0.5986], ["C", 0.8327, 0.0007, 0.598], ["C", 0.6643, 0.1666, 0.5995], ["C", 0.8325, 0.4998, 0.5983], ["C", 0.9949, 0.8329, 0.5976], ["C", 0.998, 0.3368, 0.5982], ["Si", 0.1673, 0.6675, 0.5566], ["Si", 0.3333, 0.0002, 0.5567], ["Si", 0.1674, 0.1681, 0.5561], ["Si", 0.3335, 0.5005, 0.5567], ["Si", 0.5, 0.8338, 0.5567], ["Si", 0.5003, 0.3332, 0.5566], ["Si", 0.6661, 0.6665, 0.5563], ["Si", 0.8329, 0.9998, 0.5559], ["Si", 0.6658, 0.1667, 0.5567], ["Si", 0.8329, 0.4995, 0.5562], ["Si", 0.999, 0.8329, 0.5558], ["Si", 0.9997, 0.3341, 0.5562], ["C", 0.1667, 0.5, 0.5421], ["C", 0.3333, 0.8333, 0.5421], ["C", 0.1667, 1.0, 0.5421], ["C", 0.3333, 0.3333, 0.5421], ["C", 0.5, 0.6667, 0.5421], ["C", 0.5, 0.1667, 0.5421], ["C", 0.6667, 0.5, 0.5421], ["C", 0.8333, 0.8333, 0.5421], ["C", 0.6667, 1.0, 0.5421], ["C", 0.8333, 0.3333, 0.5421], ["C", 0.0, 0.6667, 0.5421], ["C", 0.0, 0.1667, 0.5421], ["Si", 0.1667, 0.5, 0.4998], ["Si", 0.3333, 0.8333, 0.4998], ["Si", 0.1667, 1.0, 0.4998], ["Si", 0.3333, 0.3333, 0.4998], ["Si", 0.5, 0.6667, 0.4998], ["Si", 0.5, 0.1667, 0.4998], ["Si", 0.6667, 0.5, 0.4998], ["Si", 0.8333, 0.8333, 0.4998], ["Si", 0.6667, 1.0, 0.4998], ["Si", 0.8333, 0.3333, 0.4998], ["Si", 0.0, 0.6667, 0.4998], ["Si", 0.0, 0.1667, 0.4998], ["C", 0.1667, 0.6667, 0.4857], ["C", 0.3333, 0.0, 0.4857], ["C", 0.1667, 0.1667, 0.4857], ["C", 0.3333, 0.5, 0.4857], ["C", 0.5, 0.8333, 0.4857], ["C", 0.5, 0.3333, 0.4857], ["C", 0.6667, 0.6667, 0.4857], ["C", 0.8333, 0.0, 0.4857], ["C", 0.6667, 0.1667, 0.4857], ["C", 0.8333, 0.5, 0.4857], ["C", 0.0, 0.8333, 0.4857], ["C", 0.0, 0.3333, 0.4857], ["Si", 0.1667, 0.6667, 0.4435], ["Si", 0.3333, 0.0, 0.4435], ["Si", 0.1667, 0.1667, 0.4435], ["Si", 0.3333, 0.5, 0.4435], ["Si", 0.5, 0.8333, 0.4435], ["Si", 0.5, 0.3333, 0.4435], ["Si", 0.6667, 0.6667, 0.4435], ["Si", 0.8333, 0.0, 0.4435], ["Si", 0.6667, 0.1667, 0.4435], ["Si", 0.8333, 0.5, 0.4435], ["Si", 0.0, 0.8333, 0.4435], ["Si", 0.0, 0.3333, 0.4435], ["C", 1.0, 0.5, 0.4296], ["C", 0.1667, 0.8333, 0.4296], ["C", 0.0, 0.0, 0.4296], ["C", 0.1667, 0.3333, 0.4296], ["C", 0.3333, 0.6667, 0.4296], ["C", 0.3333, 0.1667, 0.4296], ["C", 0.5, 0.5, 0.4296], ["C", 0.6667, 0.8333, 0.4296], ["C", 0.5, 1.0, 0.4296], ["C", 0.6667, 0.3333, 0.4296], ["C", 0.8333, 0.6667, 0.4296], ["C", 0.8333, 0.1667, 0.4296], ["Si", 1.0, 0.5, 0.3873], ["Si", 0.1667, 0.8333, 0.3873], ["Si", 0.0, 0.0, 0.3873], ["Si", 0.1667, 0.3333, 0.3873], ["Si", 0.3333, 0.6667, 0.3873], ["Si", 0.3333, 0.1667, 0.3873], ["Si", 0.5, 0.5, 0.3873], ["Si", 0.6667, 0.8333, 0.3873], ["Si", 0.5, 1.0, 0.3873], ["Si", 0.6667, 0.3333, 0.3873], ["Si", 0.8333, 0.6667, 0.3873], ["Si", 0.8333, 0.1667, 0.3873], ["C", 0.1667, 0.6667, 0.3732], ["C", 0.3333, 0.0, 0.3732], ["C", 0.1667, 0.1667, 0.3732], ["C", 0.3333, 0.5, 0.3732], ["C", 0.5, 0.8333, 0.3732], ["C", 0.5, 0.3333, 0.3732], ["C", 0.6667, 0.6667, 0.3732], ["C", 0.8333, 0.0, 0.3732], ["C", 0.6667, 0.1667, 0.3732], ["C", 0.8333, 0.5, 0.3732], ["C", 0.0, 0.8333, 0.3732], ["C", 0.0, 0.3333, 0.3732], ["H", 0.1667, 0.6667, 0.3493], ["H", 0.3333, 0.0, 0.3493], ["H", 0.1667, 0.1667, 0.3493], ["H", 0.3333, 0.5, 0.3493], ["H", 0.5, 0.8333, 0.3493], ["H", 0.5, 0.3333, 0.3493], ["H", 0.6667, 0.6667, 0.3493], ["H", 0.8333, 0.0, 0.3493], ["H", 0.6667, 0.1667, 0.3493], ["H", 0.8333, 0.5, 0.3493], ["H", 0.0, 0.8333, 0.3493], ["H", 0.0, 0.3333, 0.3493], ["Si", 0.9964, 0.5048, 0.9978], ["Si", 0.1685, 0.8425, 0.999], ["Si", 0.9988, 0.0061, 0.999], ["Si", 0.1658, 0.3402, 0.9988], ["Si", 0.3288, 0.6719, 0.0003], ["Si", 0.3304, 0.1736, 0.001], ["Si", 0.5068, 0.4997, 0.9999], ["Si", 0.6593, 0.8246, 0.0004], ["Si", 0.5041, 0.9986, 0.9998], ["Si", 0.6589, 0.324, 0.0], ["Si", 0.8361, 0.6737, 0.9988], ["Si", 0.8331, 0.1677, 0.9989], ["C", 0.1618, 0.6704, 0.0134], ["C", 0.3369, 0.0055, 0.0131], ["C", 0.163, 0.1718, 0.0139], ["C", 0.3362, 0.5041, 0.0124], ["C", 0.4975, 0.8322, 0.0148], ["C", 0.4991, 0.3331, 0.015], ["C", 0.669, 0.6661, 0.0146], ["C", 0.8289, 0.9983, 0.013], ["C", 0.6677, 0.1648, 0.0144], ["C", 0.8284, 0.5001, 0.0121], ["C", 0.0011, 0.8393, 0.0131], ["C", 0.9988, 0.3379, 0.0127], ["Si", 0.1654, 0.6672, 0.0558], ["Si", 0.3341, 0.0008, 0.0558], ["Si", 0.1657, 0.1677, 0.0562], ["Si", 0.334, 0.5006, 0.0556], ["Si", 0.4996, 0.8332, 0.0565], ["Si", 0.5001, 0.3335, 0.0566], ["Si", 0.6673, 0.6664, 0.0564], ["Si", 0.8325, 0.9997, 0.0557], ["Si", 0.667, 0.1662, 0.0563], ["Si", 0.8325, 0.5001, 0.0554], ["Si", 0.0, 0.8343, 0.0558], ["Si", 0.9997, 0.3343, 0.0556], ["C", 0.1667, 0.5, 0.0702], ["C", 0.3333, 0.8333, 0.0702], ["C", 0.1667, 1.0, 0.0702], ["C", 0.3333, 0.3333, 0.0702], ["C", 0.5, 0.6667, 0.0702], ["C", 0.5, 0.1667, 0.0702], ["C", 0.6667, 0.5, 0.0702], ["C", 0.8333, 0.8333, 0.0702], ["C", 0.6667, 1.0, 0.0702], ["C", 0.8333, 0.3333, 0.0702], ["C", 0.0, 0.6667, 0.0702], ["C", 0.0, 0.1667, 0.0702], ["Si", 0.1667, 0.5, 0.1125], ["Si", 0.3333, 0.8333, 0.1125], ["Si", 0.1667, 1.0, 0.1125], ["Si", 0.3333, 0.3333, 0.1125], ["Si", 0.5, 0.6667, 0.1125], ["Si", 0.5, 0.1667, 0.1125], ["Si", 0.6667, 0.5, 0.1125], ["Si", 0.8333, 0.8333, 0.1125], ["Si", 0.6667, 1.0, 0.1125], ["Si", 0.8333, 0.3333, 0.1125], ["Si", 0.0, 0.6667, 0.1125], ["Si", 0.0, 0.1667, 0.1125], ["C", 0.1667, 0.6667, 0.1266], ["C", 0.3333, 0.0, 0.1266], ["C", 0.1667, 0.1667, 0.1266], ["C", 0.3333, 0.5, 0.1266], ["C", 0.5, 0.8333, 0.1266], ["C", 0.5, 0.3333, 0.1266], ["C", 0.6667, 0.6667, 0.1266], ["C", 0.8333, 0.0, 0.1266], ["C", 0.6667, 0.1667, 0.1266], ["C", 0.8333, 0.5, 0.1266], ["C", 0.0, 0.8333, 0.1266], ["C", 0.0, 0.3333, 0.1266], ["Si", 0.1667, 0.6667, 0.1688], ["Si", 0.3333, 0.0, 0.1688], ["Si", 0.1667, 0.1667, 0.1688], ["Si", 0.3333, 0.5, 0.1688], ["Si", 0.5, 0.8333, 0.1688], ["Si", 0.5, 0.3333, 0.1688], ["Si", 0.6667, 0.6667, 0.1688], ["Si", 0.8333, 0.0, 0.1688], ["Si", 0.6667, 0.1667, 0.1688], ["Si", 0.8333, 0.5, 0.1688], ["Si", 0.0, 0.8333, 0.1688], ["Si", 0.0, 0.3333, 0.1688], ["C", 1.0, 0.5, 0.1827], ["C", 0.1667, 0.8333, 0.1827], ["C", 0.0, 0.0, 0.1827], ["C", 0.1667, 0.3333, 0.1827], ["C", 0.3333, 0.6667, 0.1827], ["C", 0.3333, 0.1667, 0.1827], ["C", 0.5, 0.5, 0.1827], ["C", 0.6667, 0.8333, 0.1827], ["C", 0.5, 1.0, 0.1827], ["C", 0.6667, 0.3333, 0.1827], ["C", 0.8333, 0.6667, 0.1827], ["C", 0.8333, 0.1667, 0.1827], ["Si", 1.0, 0.5, 0.225], ["Si", 0.1667, 0.8333, 0.225], ["Si", 0.0, 0.0, 0.225], ["Si", 0.1667, 0.3333, 0.225], ["Si", 0.3333, 0.6667, 0.225], ["Si", 0.3333, 0.1667, 0.225], ["Si", 0.5, 0.5, 0.225], ["Si", 0.6667, 0.8333, 0.225], ["Si", 0.5, 1.0, 0.225], ["Si", 0.6667, 0.3333, 0.225], ["Si", 0.8333, 0.6667, 0.225], ["Si", 0.8333, 0.1667, 0.225], ["C", 0.1667, 0.6667, 0.2391], ["C", 0.3333, 0.0, 0.2391], ["C", 0.1667, 0.1667, 0.2391], ["C", 0.3333, 0.5, 0.2391], ["C", 0.5, 0.8333, 0.2391], ["C", 0.5, 0.3333, 0.2391], ["C", 0.6667, 0.6667, 0.2391], ["C", 0.8333, 0.0, 0.2391], ["C", 0.6667, 0.1667, 0.2391], ["C", 0.8333, 0.5, 0.2391], ["C", 0.0, 0.8333, 0.2391], ["C", 0.0, 0.3333, 0.2391], ["H", 0.1667, 0.6667, 0.263], ["H", 0.3333, 0.0, 0.263], ["H", 0.1667, 0.1667, 0.263], ["H", 0.3333, 0.5, 0.263], ["H", 0.5, 0.8333, 0.263], ["H", 0.5, 0.3333, 0.263], ["H", 0.6667, 0.6667, 0.263], ["H", 0.8333, 0.0, 0.263], ["H", 0.6667, 0.1667, 0.263], ["H", 0.8333, 0.5, 0.263], ["H", 0.0, 0.8333, 0.263], ["H", 0.0, 0.3333, 0.263], ["O", 0.8352, 0.9137, 0.9014], ["O", 0.911, 0.0135, 0.6986], ["O", 0.8355, 0.1652, 0.6482], ["In", 0.9748, 0.8711, 0.93], ["O", 0.3779, 0.1937, 0.7823], ["O", 0.3533, 0.3996, 0.9077], ["O", 0.5163, 0.9919, 0.9631], ["Dy", 0.9325, 0.8357, 0.6793], ["O", 0.7959, 0.901, 0.7697], ["O", 0.5876, 0.5585, 0.7802], ["O", 0.5187, 0.2412, 0.9008], ["O", 0.0832, 0.84, 0.7127], ["In", 0.6754, 0.2382, 0.8715], ["O", 0.7906, 0.2001, 0.8366], ["O", 0.1756, 0.8627, 0.9624], ["O", 0.7328, 0.3655, 0.7843], ["O", 0.825, 0.6538, 0.6487], ["O", 0.3454, 0.678, 0.6509], ["O", 0.5058, 0.4932, 0.65], ["In", 0.5386, 0.1915, 0.8072], ["O", 0.0019, 0.0225, 0.9622], ["Dy", 0.6667, 0.7382, 0.8712], ["Dy", 0.7088, 0.002, 0.8012], ["O", 0.2955, 0.1959, 0.7151], ["O", 0.8795, 0.2164, 0.7696], ["In", 0.0451, 0.6699, 0.7425], ["Dy", 0.1913, 0.2044, 0.8088], ["O", 0.1504, 0.3835, 0.8264], ["O", 0.902, 0.4852, 0.715], ["Dy", 0.2237, 0.4331, 0.8722], ["Dy", 0.4393, 0.8795, 0.7458], ["O", 0.0467, 0.2367, 0.8957], ["In", 0.636, 0.7208, 0.7462], ["O", 0.5267, 0.4971, 0.9634], ["Dy", 0.9484, 0.3494, 0.6795], ["O", 0.8443, 0.6857, 0.9614], ["In", 0.7399, 0.2774, 0.7436], ["O", 0.2411, 0.856, 0.7675], ["Dy", 0.7105, 0.4806, 0.9362], ["O", 0.7227, 0.6749, 0.7049], ["O", 0.6031, 0.3457, 0.7176], ["In", 0.8747, 0.0871, 0.8674], ["Dy", 0.4514, 0.3695, 0.7488], ["O", 0.3174, 0.6808, 0.9639], ["In", 0.7507, 0.5468, 0.8051], ["O", 0.936, 0.7019, 0.7796], ["Dy", 0.4898, 0.1762, 0.6826], ["O", 0.1068, 0.5545, 0.7757], ["O", 0.3289, 0.1724, 0.6501], ["Dy", 0.9551, 0.3738, 0.8075], ["O", 0.0772, 0.3027, 0.712], ["O", 0.9907, 0.5124, 0.9607], ["O", 0.29, 0.2277, 0.8526], ["Dy", 0.1533, 0.7406, 0.81], ["O", 0.1504, 0.3452, 0.6493], ["O", 0.6793, 0.5645, 0.894], ["O", 0.1643, 0.3545, 0.9616], ["In", 0.7425, 0.5033, 0.6856], ["Dy", 0.2089, 0.4834, 0.7403], ["Dy", 0.2516, 0.0167, 0.8687], ["O", 0.7336, 0.1797, 0.7032], ["O", 0.9576, 0.5557, 0.8323], ["Dy", 0.419, 0.5901, 0.937], ["O", 0.2416, 0.6799, 0.7191], ["O", 0.3862, 0.9899, 0.7107], ["O", 0.9439, 0.0583, 0.8243], ["O", 0.4285, 0.5399, 0.7241], ["Dy", 0.6856, 0.9656, 0.9338], ["O", 0.3247, 0.1885, 0.9648], ["In", 0.4516, 0.8623, 0.8671], ["O", 0.6746, 0.3367, 0.6514], ["Dy", 0.1561, 0.1893, 0.6779], ["O", 0.6308, 0.3734, 0.8401], ["O", 0.6458, 0.9014, 0.8457], ["O", 0.0124, 0.0126, 0.6468], ["In", 0.1867, 0.2168, 0.9324], ["Dy", 0.2708, 0.8064, 0.6789], ["In", 0.7124, 0.0004, 0.68], ["O", 0.3078, 0.7066, 0.837], ["O", 0.7444, 0.1278, 0.899], ["Dy", 0.3891, 0.5812, 0.8077], ["O", 0.0881, 0.0492, 0.7698], ["Dy", 0.5034, 0.6457, 0.6802], ["O", 0.0218, 0.7486, 0.9002], ["In", 0.486, 0.3835, 0.8728], ["O", 0.1384, 0.8392, 0.6486], ["O", 0.5191, 0.7696, 0.9036], ["In", 0.8781, 0.5985, 0.8704], ["In", 0.9435, 0.8797, 0.8026], ["O", 0.3412, 0.9053, 0.9008], ["O", 0.2786, 0.3901, 0.7756], ["O", 0.1321, 0.921, 0.8282], ["Dy", 0.9557, 0.3385, 0.9271], ["O", 0.0049, 0.5201, 0.649], ["O", 0.1757, 0.5314, 0.9088], ["In", 0.2334, 0.0171, 0.743], ["O", 0.4591, 0.55, 0.8513], ["O", 0.503, 0.7712, 0.7789], ["Dy", 0.1752, 0.7116, 0.9289], ["O", 0.5817, 0.0756, 0.773], ["O", 0.4699, 0.0588, 0.8463], ["Dy", 0.4102, 0.0856, 0.9368], ["O", 0.5785, 0.8427, 0.712], ["O", 0.8361, 0.423, 0.8998], ["O", 0.6352, 0.7941, 0.9645], ["O", 0.8085, 0.7146, 0.8369], ["O", 0.4917, 0.9969, 0.6518], ["O", 0.1845, 0.0441, 0.9131], ["Dy", 0.9518, 0.0989, 0.7427], ["O", 0.673, 0.8309, 0.6498], ["O", 0.6358, 0.2951, 0.9639], ["O", 0.8337, 0.1661, 0.9621]]}, "structure_after_r2scan": {"lattice_angstrom": [[9.228, 5.328, 0.0], [-9.228, 5.328, 0.0], [0.0, 0.0, 44.753]], "sites_fractional": [["Si", 0.9975, 0.5024, 0.6136], ["Si", 0.1629, 0.8333, 0.612], ["Si", 0.0016, 0.0008, 0.6112], ["Si", 0.1654, 0.3352, 0.6124], ["Si", 0.3344, 0.6663, 0.6129], ["Si", 0.3348, 0.1663, 0.6118], ["Si", 0.4985, 0.4968, 0.6137], ["Si", 0.667, 0.8323, 0.6125], ["Si", 0.4975, 0.9984, 0.6133], ["Si", 0.6689, 0.3348, 0.6131], ["Si", 0.8302, 0.6635, 0.6123], ["Si", 0.8335, 0.1659, 0.6126], ["C", 0.1666, 0.6668, 0.5993], ["C", 0.3319, 0.9986, 0.5984], ["C", 0.1684, 0.1691, 0.5983], ["C", 0.3332, 0.4997, 0.5989], ["C", 0.5005, 0.8337, 0.599], ["C", 0.5015, 0.333, 0.5988], ["C", 0.6646, 0.6649, 0.5989], ["C", 0.8331, 0.9997, 0.5986], ["C", 0.6658, 0.1658, 0.5995], ["C", 0.8325, 0.4996, 0.5983], ["C", 0.9969, 0.8315, 0.598], ["C", 0.9985, 0.3349, 0.599], ["Si", 0.1665, 0.6663, 0.5566], ["Si", 0.3331, 0.9996, 0.5562], ["Si", 0.1673, 0.1674, 0.5561], ["Si", 0.3334, 0.4999, 0.5565], ["Si", 0.5, 0.8334, 0.5565], ["Si", 0.5005, 0.3335, 0.5564], ["Si", 0.6661, 0.6662, 0.5565], ["Si", 0.8329, 0.9997, 0.5562], ["Si", 0.6663, 0.1664, 0.5566], ["Si", 0.8331, 0.4997, 0.5562], ["Si", 0.9992, 0.8327, 0.556], ["Si", 0.9996, 0.3339, 0.5564], ["C", 0.1667, 0.5, 0.5421], ["C", 0.3333, 0.8333, 0.5421], ["C", 0.1667, 1.0, 0.5421], ["C", 0.3333, 0.3333, 0.5421], ["C", 0.5, 0.6667, 0.5421], ["C", 0.5, 0.1667, 0.5421], ["C", 0.6667, 0.5, 0.5421], ["C", 0.8333, 0.8333, 0.5421], ["C", 0.6667, 1.0, 0.5421], ["C", 0.8333, 0.3333, 0.5421], ["C", 0.0, 0.6667, 0.5421], ["C", 0.0, 0.1667, 0.5421], ["Si", 0.1667, 0.5, 0.4998], ["Si", 0.3333, 0.8333, 0.4998], ["Si", 0.1667, 1.0, 0.4998], ["Si", 0.3333, 0.3333, 0.4998], ["Si", 0.5, 0.6667, 0.4998], ["Si", 0.5, 0.1667, 0.4998], ["Si", 0.6667, 0.5, 0.4998], ["Si", 0.8333, 0.8333, 0.4998], ["Si", 0.6667, 1.0, 0.4998], ["Si", 0.8333, 0.3333, 0.4998], ["Si", 0.0, 0.6667, 0.4998], ["Si", 0.0, 0.1667, 0.4998], ["C", 0.1667, 0.6667, 0.4857], ["C", 0.3333, 0.0, 0.4857], ["C", 0.1667, 0.1667, 0.4857], ["C", 0.3333, 0.5, 0.4857], ["C", 0.5, 0.8333, 0.4857], ["C", 0.5, 0.3333, 0.4857], ["C", 0.6667, 0.6667, 0.4857], ["C", 0.8333, 0.0, 0.4857], ["C", 0.6667, 0.1667, 0.4857], ["C", 0.8333, 0.5, 0.4857], ["C", 0.0, 0.8333, 0.4857], ["C", 0.0, 0.3333, 0.4857], ["Si", 0.1667, 0.6667, 0.4435], ["Si", 0.3333, 0.0, 0.4435], ["Si", 0.1667, 0.1667, 0.4435], ["Si", 0.3333, 0.5, 0.4435], ["Si", 0.5, 0.8333, 0.4435], ["Si", 0.5, 0.3333, 0.4435], ["Si", 0.6667, 0.6667, 0.4435], ["Si", 0.8333, 0.0, 0.4435], ["Si", 0.6667, 0.1667, 0.4435], ["Si", 0.8333, 0.5, 0.4435], ["Si", 0.0, 0.8333, 0.4435], ["Si", 0.0, 0.3333, 0.4435], ["C", 1.0, 0.5, 0.4296], ["C", 0.1667, 0.8333, 0.4296], ["C", 0.0, 0.0, 0.4296], ["C", 0.1667, 0.3333, 0.4296], ["C", 0.3333, 0.6667, 0.4296], ["C", 0.3333, 0.1667, 0.4296], ["C", 0.5, 0.5, 0.4296], ["C", 0.6667, 0.8333, 0.4296], ["C", 0.5, 1.0, 0.4296], ["C", 0.6667, 0.3333, 0.4296], ["C", 0.8333, 0.6667, 0.4296], ["C", 0.8333, 0.1667, 0.4296], ["Si", 1.0, 0.5, 0.3873], ["Si", 0.1667, 0.8333, 0.3873], ["Si", 0.0, 0.0, 0.3873], ["Si", 0.1667, 0.3333, 0.3873], ["Si", 0.3333, 0.6667, 0.3873], ["Si", 0.3333, 0.1667, 0.3873], ["Si", 0.5, 0.5, 0.3873], ["Si", 0.6667, 0.8333, 0.3873], ["Si", 0.5, 1.0, 0.3873], ["Si", 0.6667, 0.3333, 0.3873], ["Si", 0.8333, 0.6667, 0.3873], ["Si", 0.8333, 0.1667, 0.3873], ["C", 0.1667, 0.6667, 0.3732], ["C", 0.3333, 0.0, 0.3732], ["C", 0.1667, 0.1667, 0.3732], ["C", 0.3333, 0.5, 0.3732], ["C", 0.5, 0.8333, 0.3732], ["C", 0.5, 0.3333, 0.3732], ["C", 0.6667, 0.6667, 0.3732], ["C", 0.8333, 0.0, 0.3732], ["C", 0.6667, 0.1667, 0.3732], ["C", 0.8333, 0.5, 0.3732], ["C", 0.0, 0.8333, 0.3732], ["C", 0.0, 0.3333, 0.3732], ["H", 0.1667, 0.6667, 0.3493], ["H", 0.3333, 0.0, 0.3493], ["H", 0.1667, 0.1667, 0.3493], ["H", 0.3333, 0.5, 0.3493], ["H", 0.5, 0.8333, 0.3493], ["H", 0.5, 0.3333, 0.3493], ["H", 0.6667, 0.6667, 0.3493], ["H", 0.8333, 0.0, 0.3493], ["H", 0.6667, 0.1667, 0.3493], ["H", 0.8333, 0.5, 0.3493], ["H", 0.0, 0.8333, 0.3493], ["H", 0.0, 0.3333, 0.3493], ["Si", 0.9985, 0.5016, 0.9978], ["Si", 0.1691, 0.8385, 0.9996], ["Si", 0.9967, 0.0018, 0.999], ["Si", 0.1688, 0.3354, 0.9984], ["Si", 0.3317, 0.6671, 0.0009], ["Si", 0.3324, 0.1685, 0.0009], ["Si", 0.5072, 0.4974, 0.0004], ["Si", 0.6589, 0.8233, 0.0011], ["Si", 0.5048, 0.9954, 0.0001], ["Si", 0.6602, 0.3247, 0.9994], ["Si", 0.8368, 0.6734, 0.9993], ["Si", 0.8349, 0.1683, 0.9988], ["C", 0.1637, 0.6674, 0.0132], ["C", 0.3372, 0.0018, 0.0134], ["C", 0.1641, 0.1673, 0.0133], ["C", 0.3362, 0.4998, 0.013], ["C", 0.4978, 0.8297, 0.0154], ["C", 0.4996, 0.3301, 0.015], ["C", 0.6697, 0.6652, 0.015], ["C", 0.8292, 0.9978, 0.0129], ["C", 0.6687, 0.1651, 0.0139], ["C", 0.8304, 0.4991, 0.0117], ["C", 0.0025, 0.838, 0.0135], ["C", 0.002, 0.3362, 0.0124], ["Si", 0.1656, 0.6665, 0.0558], ["Si", 0.3343, 0.0003, 0.056], ["Si", 0.1658, 0.1668, 0.0559], ["Si", 0.3338, 0.4996, 0.0558], ["Si", 0.4996, 0.8328, 0.0568], ["Si", 0.5002, 0.3327, 0.0565], ["Si", 0.6674, 0.6663, 0.0566], ["Si", 0.8324, 0.9995, 0.0557], ["Si", 0.6671, 0.1664, 0.056], ["Si", 0.8325, 0.4996, 0.0553], ["Si", 0.0003, 0.8344, 0.0559], ["Si", 0.0005, 0.3341, 0.0555], ["C", 0.1667, 0.5, 0.0702], ["C", 0.3333, 0.8333, 0.0702], ["C", 0.1667, 1.0, 0.0702], ["C", 0.3333, 0.3333, 0.0702], ["C", 0.5, 0.6667, 0.0702], ["C", 0.5, 0.1667, 0.0702], ["C", 0.6667, 0.5, 0.0702], ["C", 0.8333, 0.8333, 0.0702], ["C", 0.6667, 1.0, 0.0702], ["C", 0.8333, 0.3333, 0.0702], ["C", 0.0, 0.6667, 0.0702], ["C", 0.0, 0.1667, 0.0702], ["Si", 0.1667, 0.5, 0.1125], ["Si", 0.3333, 0.8333, 0.1125], ["Si", 0.1667, 1.0, 0.1125], ["Si", 0.3333, 0.3333, 0.1125], ["Si", 0.5, 0.6667, 0.1125], ["Si", 0.5, 0.1667, 0.1125], ["Si", 0.6667, 0.5, 0.1125], ["Si", 0.8333, 0.8333, 0.1125], ["Si", 0.6667, 1.0, 0.1125], ["Si", 0.8333, 0.3333, 0.1125], ["Si", 0.0, 0.6667, 0.1125], ["Si", 0.0, 0.1667, 0.1125], ["C", 0.1667, 0.6667, 0.1266], ["C", 0.3333, 0.0, 0.1266], ["C", 0.1667, 0.1667, 0.1266], ["C", 0.3333, 0.5, 0.1266], ["C", 0.5, 0.8333, 0.1266], ["C", 0.5, 0.3333, 0.1266], ["C", 0.6667, 0.6667, 0.1266], ["C", 0.8333, 0.0, 0.1266], ["C", 0.6667, 0.1667, 0.1266], ["C", 0.8333, 0.5, 0.1266], ["C", 0.0, 0.8333, 0.1266], ["C", 0.0, 0.3333, 0.1266], ["Si", 0.1667, 0.6667, 0.1688], ["Si", 0.3333, 0.0, 0.1688], ["Si", 0.1667, 0.1667, 0.1688], ["Si", 0.3333, 0.5, 0.1688], ["Si", 0.5, 0.8333, 0.1688], ["Si", 0.5, 0.3333, 0.1688], ["Si", 0.6667, 0.6667, 0.1688], ["Si", 0.8333, 0.0, 0.1688], ["Si", 0.6667, 0.1667, 0.1688], ["Si", 0.8333, 0.5, 0.1688], ["Si", 0.0, 0.8333, 0.1688], ["Si", 0.0, 0.3333, 0.1688], ["C", 1.0, 0.5, 0.1827], ["C", 0.1667, 0.8333, 0.1827], ["C", 0.0, 0.0, 0.1827], ["C", 0.1667, 0.3333, 0.1827], ["C", 0.3333, 0.6667, 0.1827], ["C", 0.3333, 0.1667, 0.1827], ["C", 0.5, 0.5, 0.1827], ["C", 0.6667, 0.8333, 0.1827], ["C", 0.5, 1.0, 0.1827], ["C", 0.6667, 0.3333, 0.1827], ["C", 0.8333, 0.6667, 0.1827], ["C", 0.8333, 0.1667, 0.1827], ["Si", 1.0, 0.5, 0.225], ["Si", 0.1667, 0.8333, 0.225], ["Si", 0.0, 0.0, 0.225], ["Si", 0.1667, 0.3333, 0.225], ["Si", 0.3333, 0.6667, 0.225], ["Si", 0.3333, 0.1667, 0.225], ["Si", 0.5, 0.5, 0.225], ["Si", 0.6667, 0.8333, 0.225], ["Si", 0.5, 1.0, 0.225], ["Si", 0.6667, 0.3333, 0.225], ["Si", 0.8333, 0.6667, 0.225], ["Si", 0.8333, 0.1667, 0.225], ["C", 0.1667, 0.6667, 0.2391], ["C", 0.3333, 0.0, 0.2391], ["C", 0.1667, 0.1667, 0.2391], ["C", 0.3333, 0.5, 0.2391], ["C", 0.5, 0.8333, 0.2391], ["C", 0.5, 0.3333, 0.2391], ["C", 0.6667, 0.6667, 0.2391], ["C", 0.8333, 0.0, 0.2391], ["C", 0.6667, 0.1667, 0.2391], ["C", 0.8333, 0.5, 0.2391], ["C", 0.0, 0.8333, 0.2391], ["C", 0.0, 0.3333, 0.2391], ["H", 0.1667, 0.6667, 0.263], ["H", 0.3333, 0.0, 0.263], ["H", 0.1667, 0.1667, 0.263], ["H", 0.3333, 0.5, 0.263], ["H", 0.5, 0.8333, 0.263], ["H", 0.5, 0.3333, 0.263], ["H", 0.6667, 0.6667, 0.263], ["H", 0.8333, 0.0, 0.263], ["H", 0.6667, 0.1667, 0.263], ["H", 0.8333, 0.5, 0.263], ["H", 0.0, 0.8333, 0.263], ["H", 0.0, 0.3333, 0.263], ["O", 0.8882, 0.9163, 0.9008], ["O", 0.9741, 0.0074, 0.7007], ["O", 0.8406, 0.1668, 0.6497], ["In", 0.0226, 0.8769, 0.9324], ["O", 0.4263, 0.19, 0.7804], ["O", 0.3959, 0.4113, 0.906], ["O", 0.517, 0.9856, 0.9639], ["Dy", 0.9794, 0.8266, 0.6796], ["O", 0.8458, 0.9001, 0.7703], ["O", 0.6368, 0.5564, 0.7804], ["O", 0.5403, 0.2188, 0.8951], ["O", 0.1404, 0.8325, 0.7119], ["In", 0.7168, 0.2295, 0.8709], ["O", 0.8398, 0.2006, 0.8366], ["O", 0.1752, 0.852, 0.9627], ["O", 0.7822, 0.3666, 0.7836], ["O", 0.8289, 0.6571, 0.6492], ["O", 0.3427, 0.6711, 0.6498], ["O", 0.4957, 0.4927, 0.6501], ["In", 0.5881, 0.1924, 0.806], ["O", 0.9853, 0.0073, 0.9616], ["Dy", 0.7179, 0.7395, 0.8722], ["Dy", 0.7555, 0.9998, 0.8011], ["O", 0.3409, 0.1946, 0.7134], ["O", 0.926, 0.212, 0.7726], ["In", 0.0794, 0.6654, 0.7434], ["Dy", 0.2385, 0.2077, 0.8076], ["O", 0.2014, 0.3871, 0.825], ["O", 0.9567, 0.4812, 0.7156], ["Dy", 0.2735, 0.4584, 0.8707], ["Dy", 0.4963, 0.8785, 0.7437], ["O", 0.0929, 0.2497, 0.8938], ["In", 0.697, 0.7185, 0.745], ["O", 0.5263, 0.4931, 0.9645], ["Dy", 0.9954, 0.3484, 0.6802], ["O", 0.8523, 0.6915, 0.9624], ["In", 0.7864, 0.2703, 0.7437], ["O", 0.2899, 0.8456, 0.7655], ["Dy", 0.7848, 0.4969, 0.9368], ["O", 0.8063, 0.6673, 0.7106], ["O", 0.6543, 0.3319, 0.7158], ["In", 0.9223, 0.0884, 0.867], ["Dy", 0.5066, 0.3703, 0.7474], ["O", 0.3267, 0.6692, 0.9645], ["In", 0.799, 0.5458, 0.8055], ["O", 0.9857, 0.7023, 0.7811], ["Dy", 0.5043, 0.1774, 0.6806], ["O", 0.1528, 0.5539, 0.7742], ["O", 0.3392, 0.1655, 0.6487], ["Dy", 0.0035, 0.3745, 0.8078], ["O", 0.1362, 0.3094, 0.7123], ["O", 0.9921, 0.5042, 0.9602], ["O", 0.3472, 0.2354, 0.8494], ["Dy", 0.2089, 0.7415, 0.81], ["O", 0.1578, 0.335, 0.6494], ["O", 0.7219, 0.5567, 0.8944], ["O", 0.1701, 0.34, 0.9609], ["In", 0.7945, 0.4977, 0.6839], ["Dy", 0.2656, 0.4901, 0.7402], ["Dy", 0.3142, 0.0329, 0.8677], ["O", 0.8304, 0.1663, 0.7103], ["O", 0.0117, 0.559, 0.8328], ["Dy", 0.4523, 0.604, 0.9371], ["O", 0.3321, 0.6828, 0.7126], ["O", 0.441, 0.9972, 0.7112], ["O", 0.996, 0.0604, 0.8242], ["O", 0.4881, 0.5413, 0.7239], ["Dy", 0.7588, 0.9679, 0.935], ["O", 0.3312, 0.1745, 0.9642], ["In", 0.5006, 0.8614, 0.8676], ["O", 0.6748, 0.3367, 0.6503], ["Dy", 0.1855, 0.185, 0.6776], ["O", 0.6796, 0.3734, 0.8395], ["O", 0.6959, 0.9001, 0.8456], ["O", 0.0102, 0.0053, 0.6476], ["In", 0.2311, 0.2321, 0.9293], ["Dy", 0.3038, 0.8188, 0.6788], ["In", 0.783, 0.9958, 0.6805], ["O", 0.3509, 0.6941, 0.8392], ["O", 0.7854, 0.1185, 0.899], ["Dy", 0.446, 0.5805, 0.8068], ["O", 0.137, 0.0467, 0.7692], ["Dy", 0.5008, 0.65, 0.6803], ["O", 0.0257, 0.7128, 0.9076], ["In", 0.5329, 0.3892, 0.8724], ["O", 0.1526, 0.8339, 0.6487], ["O", 0.5726, 0.7771, 0.9036], ["In", 0.9207, 0.5922, 0.8703], ["In", 0.9955, 0.8816, 0.8034], ["O", 0.3772, 0.9031, 0.8994], ["O", 0.3337, 0.3915, 0.7745], ["O", 0.1852, 0.9189, 0.8285], ["Dy", 0.9954, 0.3395, 0.9274], ["O", 0.9882, 0.505, 0.6505], ["O", 0.2142, 0.5397, 0.9093], ["In", 0.2881, 0.0184, 0.7437], ["O", 0.511, 0.5571, 0.8513], ["O", 0.5501, 0.7715, 0.7791], ["Dy", 0.2192, 0.7255, 0.9289], ["O", 0.6306, 0.0744, 0.7721], ["O", 0.5193, 0.0513, 0.8436], ["Dy", 0.4519, 0.1037, 0.9366], ["O", 0.6461, 0.8419, 0.7126], ["O", 0.873, 0.4109, 0.8982], ["O", 0.6356, 0.7943, 0.9651], ["O", 0.8575, 0.7139, 0.8375], ["O", 0.4867, 0.9958, 0.6503], ["O", 0.2217, 0.0469, 0.9116], ["Dy", 0.9989, 0.1046, 0.7433], ["O", 0.6676, 0.8288, 0.6498], ["O", 0.6452, 0.3043, 0.9625], ["O", 0.8444, 0.1728, 0.9619]]}, "definitions": "The barrier for holes is the channel's valence edge less the insulator's, and that for electrons is the insulator's conduction edge less the channel's. By our own rule, the glass's valence edge passes over one filled level for every 20 anions, which in oxides usually puts it 0.2 to 0.7 eV under the highest, and with nitrogen can put it further. Its conduction edge passes over up to as many empty levels that are spread over fewer than ten atoms.", "run_times": ["r²SCAN and HSE06 on the channel's crystal in our DFT code (8 atoms): 8 s on 16 vCPUs (Intel Xeon).", "melt, quench and vibrations of the glass with PET-MAD, 6 runs (105 atoms): 1,919 to 2,367 s each on 4 vCPUs (AMD EPYC).", "r²SCAN relaxation of the glass in our DFT code, 6 runs (105 atoms): 134 to 602 s each on 16 vCPUs (AMD EPYC, Intel Xeon).", "levels of the glass in our DFT code, once with HSE06 and twice with dielectric-dependent PBE0, 6 runs (105 atoms): 254 to 641 s each on 16 vCPUs (AMD EPYC, Intel Xeon).", "melt and quench of the insulator on the channel with PET-MAD, 10 runs (280 atoms): 1,009 to 1,487 s each on 16 vCPUs (AMD EPYC).", "r²SCAN relaxation of the stack in our DFT code, 10 runs (376 atoms): 245 to 602 s each on 16 vCPUs (AMD EPYC, Intel Xeon)."]}